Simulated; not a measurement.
{"formula": "La2Cu4AlGe3", "space_group": "P-4m2", "property": "Bader charges", "method": {"name": "r²SCAN, with Bader's analysis of the density", "program": "our DFT code", "known_error": "In our tests on over 100 crystals, our DFT code's and VASP's mean charges of an element differed by 0.01 e in the median, and by about 0.3 e at most, in perchlorates, where our DFT code's match a calculation with all the electrons."}, "notes": ["Sites are numbered by element in the order of the structure's list, and are given only where an element's atoms differ by 0.05 e or more.", "A Bader charge is not an oxidation state: in a salt it's usually smaller, and in an alloy it also counts how the atoms share the space.", "Our own script averages the atoms' charges, and gives any maximum of the density on a bond between two like atoms of a non-metal or metalloid to those atoms.", "Electrons between the atoms, as in an electride, count as an atom's unless the density has a maximum there."], "values": {"mean_charges_e": {"La": 1.52, "Cu": -0.56, "Al": 1.11, "Ge": -0.64}, "charges_of_unlike_sites_e": {"Cu1": -0.19, "Cu2": -0.19, "Cu3": -0.93, "Ge1": -0.6, "Ge2": -0.66}, "mean_basin_volumes_Å3": {"La": 21.4, "Cu": 16.4, "Al": 11.7, "Ge": 20.2}}, "structure": {"cell": {"a": 4.196, "c": 10.261}, "sites": [["La", "2g", 0, 0.5, 0.242], ["Cu", "1a", 0, 0, 0], ["Cu", "1b", 0.5, 0.5, 0], ["Cu", "2g", 0, 0.5, 0.6321], ["Al", "1c", 0.5, 0.5, 0.5], ["Ge", "1d", 0, 0, 0.5], ["Ge", "2g", 0, 0.5, 0.8715]], "relaxed_in": "r²SCAN", "starting_structure": "a calculated one from the Alexandria database"}, "ground_state": {"method": "r²SCAN", "program": "our DFT code", "energy_above_hull_meV_per_atom": 23, "magnetic_order": "none"}, "run_times": {"this_property": ["Our DFT code, r²SCAN single point with Bader charges (10 atoms, 486 k-points): 47 s on 4 vCPUs (AMD EPYC)."]}}